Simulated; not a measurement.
{"formula": "ScZrFe4", "space_group": "F-43m", "property": "orbital make-up of the electronic states", "method": {"name": "r²SCAN, with Löwdin's projections of the states", "program": "our DFT code", "known_error": "In our tests on 61 crystals, our DFT code and VASP agreed within 0.05 eV on a centre and 1 point on a share nine times in ten, but another choice of orbitals often changes a share by 10 to 60% of itself, and typically moves a centre by 0.1 eV, or by 0.3 for an early metal's d and 0.7 for a metal's p."}, "notes": ["Our DFT code projects the states on free atoms' orbitals, made orthogonal by Löwdin's method, and our own script averages over energy, so counts and shares are approximate.", "A shell's centre is the mean energy of the middle 80% of its filled states, over all its element's atoms, and its marks are the means around their 10% and 90% points. Its count includes its share of the bonds, so a formally empty shell has one too.", "Energies are from the Fermi level, and states are counted down to −12 eV, or −17 for Sc 3d and Zr 4d. A shell may have gaps between its marks, so its centre is a mean and needn't be a level. Weight in a distant band can pull a mark far out, and the centre too.", "Densities of states are of both spins, and are converged to about 5%, except beside narrow peaks and in dips. Those at the Fermi level are averaged over about 0.1 eV, so beside a steep edge they take in its tail.", "The rest of the states lies in shells that aren't named, such as most elements' outer s, or in no orbital, as between the atoms. Most metals' empty p shells aren't projected on, so their neighbours' counts and shares take in part of that weight.", "The d shell of Sc is wide enough to take in part of the neighbours' states, so its weight in the filled states and at the Fermi level can be too high.", "The remaining notes are on the crystal's structure and ground state.", "r²SCAN can give a metal moments that are too large, or that the real one lacks, and can choose the wrong order."], "structure": {"cell": {"a": 7.07}, "sites": [["Sc", "4a", 0, 0, 0], ["Zr", "4c", 0.25, 0.25, 0.25], ["Fe", "16e", 0.6253, 0.6253, 0.6253]], "relaxed_in": "r²SCAN", "starting_structure": "a calculated one from the Materials Project"}, "values": {"filled_shells": {"Sc 3d": {"electrons_per_atom": 1.9, "centre_eV": -1.82, "lower_mark_eV": -4.1, "upper_mark_eV": -0.6}, "Zr 4d": {"electrons_per_atom": 3.2, "centre_eV": -2.16, "lower_mark_eV": -4.2, "upper_mark_eV": -0.7}, "Fe 3d": {"electrons_per_atom": 6.8, "centre_eV": -2.39, "lower_mark_eV": -4.0, "upper_mark_eV": -0.8}}, "states_at_the_fermi_level_per_eV_per_atom": 0.34, "mean_states_per_eV_per_atom_in_ranges_from_the_fermi_level": {"−1.5 to 0 eV": 1.24, "−0.3 to 0 eV": 0.22, "0 to 0.3 eV": 0.44, "0 to 1.5 eV": 0.84}, "shares_at_the_fermi_level_percent": {"Fe 3d": 57, "Zr 4d": 11, "Sc 3d": 9, "the rest": 22}, "states_at_the_fermi_level_per_eV_per_atom_of_its_element": {"Sc 3d": 0.19, "Zr 4d": 0.24, "Fe 3d": 0.3}}, "ground_state": {"method": "r²SCAN", "program": "our DFT code", "energy_above_hull_meV_per_atom": 0, "magnetic_order": "ferrimagnetic"}, "notes_on_the_results": {"notes": ["Within 1.5 eV of the Fermi level the density of states, per eV and atom and averaged over about 0.1 eV, is highest (2.31) at −1.00 eV. It stays above half of that from −1.33 to −0.53 eV. Within 1.5 eV of the Fermi level it is lowest (0.18) at −0.20 eV."]}, "run_times": {"this_property": ["Our DFT code, r²SCAN single point with density of states (6 atoms, 9×9×9 k-mesh, 16×16×16 k-mesh for the density of states, spin-polarised): 62 s on 4 vCPUs (AMD EPYC)."]}}